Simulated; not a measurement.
{"formula": "TlGa2Cl8", "space_group": "C2/m", "property": "relaxed structure and formation energy", "method": {"name": "r²SCAN+rVV10", "program": "our DFT code", "known_error": "On crystals of molecules or chains in our tests, it missed measured formation enthalpies by 0.07 eV per atom and volumes by 3% on average. Its competing phases and elements may have used any of our builds. Put on one zero, their energies agreed within 0.13 meV per atom in nine of ten, but about one magnetic run in fifty ended in another state."}, "notes": ["The values with spin–orbit coupling rest on a further run, with no atom moved and the spins started along c. All the others leave it out. In our tests on six compounds, our DFT code and VASP differed by 0.01 eV per atom on average in the coupling's effect on the formation energy.", "The hull is built from a list of measured and predicted phases of these elements, in the same method. Most of those were relaxed by a learned potential and then loosely by DFT, which in a few left the potential's cell as it was.", "Without spin–orbit coupling, which lowers free atoms of Tl, Pb, Bi and Po, the cohesive energy is too high.", "A label such as Cl1 counts that element's sites, in the structure's order.", "The formation energy is relative to hcp Tl, α-Ga and Cl₂ molecules.", "Our list of phases has no other structure of this formula, so none was compared.", "Its gap is called direct or indirect in the zone of the magnetic cell, which is twice as large as the crystal's primitive cell and folds its bands.", "r²SCAN+rVV10 can choose the wrong magnetic order, or give one to a crystal that really has none."], "caution": "Some of these results are doubtful; see the notes after them.", "values": {"formation_energy_eV_per_atom": -1.246, "energy_above_hull_meV_per_atom": 53, "cohesive_energy_eV_per_atom": 2.97, "band_gap_eV": 0.34, "gap_is_direct": false, "least_direct_gap_eV": 0.4, "density_g_per_cm3": 3.39, "volume_Å3_per_atom": 27.91, "magnetic_order": "antiferromagnetic", "kind_of_order_is_decided_in_this_method": true, "net_moment_μB_per_formula_unit": 0.0, "formation_energy_with_spin_orbit_eV_per_atom": -1.233, "band_gap_with_spin_orbit_eV": 0.35, "dimensions_of_bonding": 1, "is_polar": false, "nearest_neighbours_Å": {"Ga–Cl": 2.14, "Tl–Cl": 2.81}, "neighbours": {"Tl": "6 Cl (2 at 2.81 and 4 at 2.88 Å) [TlCl₆ octahedron, angles 73 to 107°]", "Ga": "4 Cl (1 at 2.14, 2 at 2.21 and 1 at 2.22 Å) [GaCl₄ tetrahedron, angles 102 to 115°]", "Cl1": "1 Ga at 2.22 Å and 1 Tl at 2.81 Å (Ga–Cl–Tl 128°)", "Cl2": "1 Ga at 2.14 Å", "Cl3": "1 Ga at 2.21 Å and 1 Tl at 2.88 Å (Ga–Cl–Tl 91°)"}, "shortest_distances_of_other_pairs_Å": {"Tl–Ga": 3.65}, "lowest_mixture_of_other_formulas": [{"formula": "GaCl3", "space_group": "P2_1/c", "share_of_atoms": 0.545, "formation_energy_eV_per_atom": -1.366, "structure_is_by_analogy": true}, {"formula": "TlGaCl4", "space_group": "Pnma", "share_of_atoms": 0.273, "formation_energy_eV_per_atom": -1.405, "structure_is_from": "the Materials Project"}, {"formula": "TlCl3", "space_group": "C2/m", "share_of_atoms": 0.182, "formation_energy_eV_per_atom": -0.939, "structure_is_from": "the Materials Project"}], "energy_above_that_mixture_meV_per_atom": 53}, "structure": {"cell": {"a": 12.838, "b": 7.533, "c": 6.466, "beta": 100.88}, "sites": [["Tl", "2a", 0, 0, 0], ["Ga", "4i", 0.1971, 0, 0.6601], ["Cl", "4i", 0.1844, 0, 0.3135], ["Cl", "4i", 0.3638, 0, 0.784], ["Cl", "8j", 0.1087, 0.2281, 0.7534]], "relaxed_in": "r²SCAN+rVV10", "before_relaxation": {"source": "a calculated one from the Alexandria database", "space_group": "C2/m", "cell": {"a": 13.032, "b": 9.242, "c": 6.464, "beta": 99.33}, "sites": [["Tl", "2a", 0, 0, 0], ["Ga", "4i", 0.2021, 0, 0.659], ["Cl", "4i", 0.1898, 0, 0.3103], ["Cl", "4i", 0.3641, 0, 0.7922], ["Cl", "8j", 0.1142, 0.1892, 0.7563]]}}, "notes_on_the_results": {"notes": ["DFT reaches this structure both by itself and after a learned potential has taken the relaxation's first steps. No distortion of lower symmetry was looked for, except any that an order of spins or orbitals brings, so the crystal may be unstable against one.", "The crystal's relaxation moved far from the starting structure.", "Through its 6 Cl, Tl shares edges with 2 Ga, and corners with 2 Ga. Through its 4 Cl, Ga shares an edge with 1 Tl, and a corner with 1 Tl.", "The strongest bonds, judged by their lengths, form chains, and the shortest contact between those is Cl–Cl at 3.45 Å.", "The GaCl₃ in the mixture lies 5 meV per atom below a measured form, which is in space group C2/m (COD 8103997).", "Spin–orbit coupling changes the gap by at most a third, and on average narrows the direct gaps by under a third of the least one, so the bands are taken not to be inverted by it.", "In r²SCAN+rVV10, a gap as narrow as this crystal's is often half the real one, or less.", "By the formula's charges, its Tl has a partly filled s shell, so in the real crystal those ions may split into two valences, and have no moments. In our tests the lowest forms of BaBiO₃, SrBiO₃ and BiO₂ had two Bi sites and no moments."]}, "run_times": {"relaxation_and_ground_state": ["The learned potential PET-MAD, first guess at the structure, which DFT may not use (11 atoms): 20 s on 4 vCPUs (AMD EPYC).", "Our DFT code, r²SCAN+rVV10 single point, 3 runs (11 atoms): from 17 s (105 k-points, light settings) to 24 s (30 k-points, spin-polarised) on 4 vCPUs (Intel Xeon), summing to 62 s.", "Our DFT code, r²SCAN+rVV10 single point, 15 runs (spin-polarised, light settings): from 8 s (11 atoms, 80 k-points) to 32 s (22 atoms, 40 k-points) on 16 vCPUs, summing to 4.2 min.", "Our DFT code, r²SCAN+rVV10 relaxation, 8 runs (spin-polarised): from 8 s (11 atoms, 50 k-points, 2 steps) to 1.7 min (22 atoms, 180 k-points, 8 steps) on 16 vCPUs (Intel Xeon), summing to 5.2 min.", "Our DFT code, r²SCAN+rVV10 single point with band energies, 4 runs (22 atoms, spin-polarised): from 20 s (24 k-points, bands at 11 k-points) to 73 s (180 k-points, bands at 92 k-points) on 16 vCPUs (Intel Xeon), summing to 3.3 min.", "Our DFT code, r²SCAN+rVV10+SOC single point with band energies, 2 runs (22 atoms, 24 k-points): 51 s (bands at 11 k-points) and 74 s (with a search for the band edges over many further k-points) on 16 vCPUs (Intel Xeon).", "Together these used 4.0 vCPU-hours."]}}